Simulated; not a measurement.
{"fragment": "Ti(CH3CH(CH3)O)", "formula": "TiC3H7O", "face": "TiN(100)", "about": "Part of a network of reactions for the thermal atomic layer deposition of TiN on itself. The slab was cut from the crystal at rev-vdW-DF2's lattice (a = 4.230 Å), and is 6.4 Å thick, with its lowest 50% of atoms held and N and Ti outermost. In rev-vdW-DF2 it had the lowest surface energy of 6 endings with the film's own formula, of 6 low-index faces that aren't polar, each in its smallest cell. In rev-vdW-DF2's tests of this slab with Cl, CO and an adatom, a finer k-mesh than the energies' moved an energy of adsorption by up to 0.03 eV (1.4%), a wider cell (where the site was the same) by 0.010 eV (0.5%), and more held layers by 0.12 eV (6.2%), where the percentages are of those energies' mean size. Its low work function can bring the program's warning of density in the vacuum, but 7.5 Å more vacuum moved the energies of NH₃, NH₂ and Br by under 0.001 eV (0.1% of their binding). Vibrations are taken on a rigid slab, so by the reduced mass the stretch of a bond to one of its N, other than H's, can be a quarter or more too low.", "method": "Plane-wave PAW DFT. rev-vdW-DF2 made the structures and vibrations, from starts that learned potentials proposed, and r²SCAN+rVV10, optB88-vdW and RPBE are single points on those structures. optB88-vdW is close kin to rev-vdW-DF2, so their agreement shows little, and RPBE has no dispersion, so it binds large fragments too weakly. A star marks what is adsorbed. Each fragment is alone in its cell on a clean face, where a film that grows is crowded and rough. Energies are electronic, with no zero-point energy unless they say so. The slab is Ti48N48, with its lowest 48 atoms held, in a cell of 1.07 nm² by 25 Å, with a dipole correction. Its k-mesh is 2×2 shifted for structures and 3×3 for energies, which are extrapolated from a Gaussian smearing of 0.2 eV. Each energy had a search for lower electronic states. rev-vdW-DF2's also tested for a magnet, and the other methods have spin only where it found one. Free molecules and solids were relaxed in rev-vdW-DF2 too, in cells and meshes of their own, and each method has one cutoff for them and the slab. Atoms count as bonded within 1.22 times the sum of their covalent radii plus 0.1 Å, and hollows of different stacking aren't told apart. Wavenumbers are with the slab held still, so by the reduced mass the stretch of a bond to one of its atoms is too low, by up to about half where that atom is much the lighter.", "search": "The learned potential PET-MAD relaxed 112 starts, which were made by docking it at random sites. It then tried 96 changes to the lowest. Another learned potential relaxed 144 more starts. DFT relaxed 5 of the proposed structures.", "known_errors": ["Against 9 binding energies of H, O and small molecules on Ru, Rh and Ir, derived from measurements, the mean absolute error was 0.33 eV (29% of the mean size) in rev-vdW-DF2, 0.49 (43%) in r²SCAN+rVV10, 0.33 (29%) in optB88-vdW and 0.29 (25%) in RPBE. In rev-vdW-DF2, all of them were too strong. RPBE's error is mostly that of NH₃ and two alkanes, which it binds too weakly or not at all. In rev-vdW-DF2, 7 differences between them of over 0.2 eV (0.61 on average) were 25% off, and 100% had the right sign. So rev-vdW-DF2 missed our pass mark (0.2 eV and 25%, with differences under 50% off and 85% right in sign). Trends between faces are barely tested. No measured case had a halogen, a precursor or a large ligand, or was on Mo or a compound.", "In all 26 whole reactions that were checked against tabulated enthalpies (of metal halides, carbonyls and RuO₄), all four methods put the way from the gaseous precursor to the film too far uphill, by a mean 1.6 to 1.9 eV a molecule (47% to 57% of the mean size). Their spread doesn't show this error, and how it's shared among the steps is unknown.", "A random 75 early fragments were searched again, about three times as hard and from another seed. In rev-vdW-DF2 that found a state over 0.1 eV lower (3% of a mean formation energy) in 6 of them, by at most 0.8 eV. The larger ones among them had had about 50 to 65 starts on PET-MAD, where later ones have 112."], "formation_energy_eV": {"reaction": "Ti(solid) + 3 CH4(g) + H2O(g) → Ti(CH3CH(CH3)O)* + 3.5 H2(g)", "rev-vdW-DF2": 1.77, "r²SCAN+rVV10": 1.77, "optB88-vdW": 1.52, "RPBE": 3.19, "range": "1.67 eV, 81% of their mean size (0.25 eV without RPBE)", "signs": "agree"}, "in_rev-vdW-DF2": {"bonded": "Ti to 1 N and 4 Ti; O to 1 Ti", "bonds_to_the_slab_Å": {"Ti1–N(s)": [1.87], "Ti1–Ti(s)": [2.79, 2.88, 3.0, 3.06], "O12–Ti(s)": [2.19]}, "own_bonds_Å": {"C2–C6": 1.52, "C6–C8": 1.52, "Ti1–O12": 1.91, "C6–O12": 1.43}, "bader_charge_e": 0.19, "bader_charges_e": {"Ti1": 0.87, "C2": 0.01, "C6": 0.52, "C8": 0.03, "O12": -1.18}, "work_function_eV": {"clean": 3.17, "with_it": 2.96}, "d_band_centre_of_the_bonded_atoms_when_clean_eV": 0.79, "moment_of_the_cell_μB": 1.09, "largest_move_of_a_slab_atom_Å": 0.14, "wavenumbers_cm-1": "49 64 73 94 116 153 188 230 273 328 333 395 494 529 827 892 912 937 1094 1117 1147 1285 1299 1338 1355 1424 1430 1439 1452 2816 2923 2936 2989 3004 3005 3010", "poses_and_their_eV_above_it_on_the_structures_mesh": [["Ti to 1 N and 4 Ti; O to 1 Ti", 0.0], ["Ti to 2 N and 2 Ti", 0.17]], "structure_Å": "Ti1 0.00 0.00 1.85; C2 0.99 2.33 4.18; H3 0.37 1.64 4.78; H4 1.86 1.77 3.80; H5 1.36 3.12 4.85; C6 0.19 2.92 3.03; H7 0.85 3.60 2.45; C8 -1.03 3.69 3.50; H9 -1.71 3.03 4.06; H10 -1.58 4.11 2.64; H11 -0.74 4.53 4.16; O12 -0.23 1.87 2.15; Ti(s) 2.27 0.29 -0.09; Ti(s) -2.05 -0.57 -0.09; Ti(s) 0.56 -2.29 -0.10; Ti(s) -0.33 2.03 -0.04; N(s) 0.11 -0.14 -0.01"}, "run_times": ["a search for a fragment's poses with the learned potential PET-MAD (108 atoms): 601 s on 16 vCPUs (AMD EPYC).", "relaxations with a learned potential, and not DFT (108 atoms): 59 s on one shared H100.", "rev-vdW-DF2 relaxation of a slab, 6 runs (96 to 108 atoms): 72 to 685 s each on 16 vCPUs (AMD EPYC, Intel Xeon).", "rev-vdW-DF2 single point on a slab, with a search for lower electronic states, 2 runs (96 atoms): 53 to 339 s each on 16 vCPUs (AMD EPYC, Intel Xeon).", "r²SCAN+rVV10 single point on a slab, with a search for lower electronic states (96 atoms): 141 s on 16 vCPUs (AMD EPYC).", "optB88-vdW single point on a slab, with a search for lower electronic states (96 atoms): 53 s on 16 vCPUs (AMD EPYC).", "RPBE single point on a slab, with a search for lower electronic states (96 atoms): 125 s on 16 vCPUs (Intel Xeon).", "rev-vdW-DF2 single point on a slab, with a search for lower electronic states (108 atoms): 263 s on 32 vCPUs (Intel Xeon).", "rev-vdW-DF2 force constants of an adsorbate by finite differences in the DFT code, 2 runs (108 atoms): 1,068 to 1,421 s each on 16 vCPUs (AMD EPYC).", "r²SCAN+rVV10 single point on a slab, with a search for lower electronic states (108 atoms): 1,503 s on 32 vCPUs (Intel Xeon).", "optB88-vdW single point on a slab, with a search for lower electronic states (108 atoms): 296 s on 32 vCPUs (Intel Xeon).", "RPBE single point on a slab, with a search for lower electronic states (108 atoms): 229 s on 32 vCPUs (Intel Xeon)."]}